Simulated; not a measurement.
{"formula": "CH4N3Rb", "space_group": "Pnma", "property": "dielectric response", "method": {"name": "r²SCAN perturbation theory for the field, and r²SCAN+rVV10 finite displacements for the vibrations, at 0 K", "program": "dft"}, "notes": ["Harmonic stretches of bonds to H lie several per cent above the real ones.", "Any group that turns in the real crystal, and would add to the static permittivity, is held here in one orientation.", "The indices and the reflectance, at normal incidence, hold well below the gap and above the vibrations, and the polarisability is by Clausius and Mossotti's relation. A single permittivity is a mean over directions, and the single index and the reflectance follow from the mean electronic permittivity. The principal indices are listed lowest first, and the birefringence is their spread.", "Tensors have x along a and y in the plane of a and b, and a Born tensor is that of the atom at its site's listed position, with a row for each direction of the field. An element's sites are numbered in the structure's order.", "The listed frequencies are harmonic, at Γ and transverse, with each degenerate set given once. Stability away from Γ wasn't calculated.", "The remaining notes are on the crystal's structure and ground state.", "The gap in r²SCAN+rVV10 is typically 20 to 30% too narrow, by our tests."], "structure": {"cell": {"a": 6.871, "b": 6.976, "c": 7.408}, "sites": [["Rb", "4c", 0.0261, 0.25, 0.074], ["C", "4c", 0.1424, 0.25, 0.6275], ["N", "4c", 0.0198, 0.25, 0.48], ["N", "8d", 0.1969, 0.0765, 0.6861], ["H", "8d", 0.0476, 0.6262, 0.56], ["H", "8d", 0.2031, 0.593, 0.2866]], "relaxed_in": "r²SCAN+rVV10", "starting_structure": "a measured one from the Crystallography Open Database"}, "values": {"static_permittivity": 6.77, "electronic_permittivity": 2.87, "ionic_permittivity": 3.9, "refractive_index": 1.69, "principal_refractive_indices": [1.645, 1.667, 1.769], "birefringence": 0.124, "reflectance_below_the_gap": 0.066, "electronic_polarisability_Å3_per_formula_unit": 8.14, "static_permittivity_tensor": [[6.86, 0, 0], [0, 6.66, 0], [0, 0, 6.78]], "electronic_permittivity_tensor": [[2.71, 0, 0], [0, 3.13, 0], [0, 0, 2.78]], "born_charges_e": [{"site": "Rb", "mean": 1.26, "tensor": [[1.27, 0, 0.13], [0, 1.21, 0], [-0.04, 0, 1.31]]}, {"site": "C", "mean": 1.55, "tensor": [[0.92, 0, 1.13], [0, 2.45, 0], [1.06, 0, 1.29]]}, {"site": "N1", "mean": -1.35, "tensor": [[-1.32, 0, -0.53], [0, -1.04, 0], [-0.35, 0, -1.7]]}, {"site": "N2", "mean": -1.43, "tensor": [[-1.08, 0.29, -0.09], [0.28, -2.13, 0.3], [-0.08, 0.39, -1.08]]}, {"site": "H1", "mean": 0.52, "tensor": [[0.41, -0.29, 0.07], [-0.32, 0.67, -0.4], [0.03, -0.35, 0.47]]}, {"site": "H2", "mean": 0.18, "tensor": [[0.24, 0.11, 0.08], [0.01, 0.15, -0.09], [0.1, -0.15, 0.17]]}], "infrared_active_frequencies_cm-1": [60, 83, 84, 93, 122, 123, 127, 155, 170, 182, 233, 603, 605, 606, 655, 736, 755, 770, 773, 806, 814, 882, 981, 982, 1118, 1190, 1215, 1226, 1481, 1516, 1543, 1697, 1698, 3253, 3265, 3336, 3453, 3461, 3463], "permittivity_that_each_adds": [0.84, 0.14, 0.85, 0.06, 0.33, 0.02, 0.56, 0.36, 0.0, 0.07, 0.14, 0.0, 0.02, 0.05, 0.0, 0.12, 0.03, 0.03, 0.02, 0.01, 0.0, 0.01, 0.0, 0.0, 0.07, 0.02, 0.0, 0.02, 0.0, 0.0, 0.06, 0.01, 0.01, 0.01, 0.01, 0.02, 0.0, 0.0, 0.0], "other_optical_frequencies_cm-1": [46, 55, 68, 81, 82, 85, 88, 91, 116, 127, 131, 147, 148, 155, 167, 174, 187, 189, 199, 199, 207, 243, 586, 593, 597, 608, 610, 639, 639, 655, 684, 704, 768, 773, 806, 811, 838, 844, 903, 990, 992, 1119, 1166, 1168, 1206, 1213, 1217, 1217, 1231, 1472, 1487, 1497, 1521, 1524, 1751, 1752, 3221, 3225, 3335, 3335, 3336, 3452, 3452, 3453, 3461, 3462], "highest_polar_longitudinal_frequency_cm-1": 3463}, "ground_state": {"method": "r²SCAN+rVV10", "program": "dft", "energy_above_hull_meV_per_atom": 0, "magnetic_order": "none"}, "notes_on_the_results": {"notes": ["Of the 3.90 that the ions add to the mean permittivity, 0.85 comes from the vibration at 84 cm⁻¹ (kinetic energy 48% N, 37% Rb and 11% C), 0.84 from that at 60 cm⁻¹ (51% N, 34% Rb and 10% C) and 0.56 from that at 127 cm⁻¹ (86% N). The polar vibrations' mean frequency, weighted by what each adds and taken over inverse squares, is 92 cm⁻¹.", "The lowest optical vibration's kinetic energy is 82% Rb and 13% N, and the highest one's 94% H.", "The structure's symmetry forbids piezoelectricity."], "on_the_method": {"known_error": "In our tests against measurements, in r²SCAN, electronic permittivities of main-group and closed-shell compounds were typically 4% too high (65 crystals), and static ones under 20 were 4% off (85, mostly measured at room temperature), but no tested crystal was molecular or hydrogen-bonded."}}, "run_times": {"this_property": ["r²SCAN+rVV10 finite-difference Γ-point phonons with their ground state (36 atoms, 36 k-points): 1.8 min on 16 vCPUs (AMD EPYC).", "r²SCAN DFPT permittivity and Born charges with their ground state (36 atoms, 36 k-points, further k-points of its own for the field's response): 14 s on 16 vCPUs (AMD EPYC).", "Together these used 33 vCPU-minutes."]}}